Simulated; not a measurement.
{"formula": "Li2La3AmSb2O12", "space_group": "P1", "property": "effective masses", "method": {"name": "r²SCAN without spin–orbit coupling or phonons, as the bare bands' conductivity masses, averaged over each edge's carriers at 300 K", "program": "The DFT code and BoltzTraP2 26.3.1"}, "notes": ["A carrier's mass is the harmonic mean over directions.", "The distance to the next band is the least at one k-point, among the states within 0.1 eV of the edge.", "A density-of-states mass is that of one band with both spins which would hold as many carriers.", "The moments are held in their order, which a real crystal may have lost at 300 K. Another order, even of nearly the same energy, can halve or double a heavy mass.", "Values are capped at 50 mₑ. A heavier mass is only rough, and the interpolation's noise can make it far too light.", "In reality an actinide's 5f bands are much changed by spin–orbit coupling and by correlation, which are left out, so the figures for any edge that is made of them are only a rough guide.", "Coordinates of k are in the reciprocal axes of the conventional cell.", "The remaining notes are on the crystal's structure and ground state.", "Nearly all the compounds of Am from which the hull is built are copies of like elements' compounds, so a missing competing phase is likelier than usual.", "A partly filled 5f shell has several states in r²SCAN, and a calculation can end in one that is up to 0.1 eV per atom above the lowest, with another gap and another ranking of the magnetic orders. In our tests against measurement, r²SCAN bound trivalent americium too weakly, by about 0.8 eV for each Am atom, and tetravalent by 0.4. So it can make americium divalent where it really isn't.", "The ground state's moments on americium are the spins alone, without the orbital moments that spin–orbit coupling brings. In trivalent americium, the usual kind, the orbital moment cancels the spin, so americium may really have no moment.", "r²SCAN puts the filled 5f levels of americium too high and the empty ones too low, so the real gap may be much wider than r²SCAN's, as it was by 1.5 to 2 eV in our tests of three dioxides.", "The ground state's two gaps alone don't show whether spin–orbit coupling has inverted the bands.", "With spin–orbit coupling a gap in r²SCAN is usually too narrow, unless the bands are inverted, so it needn't be nearer the real one than the gap without.", "r²SCAN can choose the wrong magnetic order, or give one to a crystal that really has none."], "caution": "Some of these results are doubtful; see the notes after them.", "values": {"electron_mass_mₑ": 17, "electron_masses_by_direction_mₑ": {"at 7° from [110]": 11, "at 9° from [1−10]": 13, "along c": "over 50"}, "electron_density_of_states_mass_mₑ": 7.6, "effective_density_of_conduction_states_at_300_K_per_cm3": 5.3e+20, "conduction_bottom_at": "zone-boundary point k = (0.5, −0.5, 0)", "distance_to_the_next_conduction_band_of_its_spin_eV": 2.6, "distance_to_the_conduction_bottom_of_the_other_spin_eV": 2.41, "hole_mass_mₑ": "over 50", "hole_masses_by_direction_mₑ": {"at 11° from c": "over 50", "at 21° from the normal to the bc plane": "over 50", "at 24° from b": "over 50"}, "hole_density_of_states_mass_mₑ": 16, "effective_density_of_valence_states_at_300_K_per_cm3": 1.7e+21, "valence_top_at": "Γ", "distance_to_the_next_valence_band_of_its_spin_eV": 0.04, "distance_to_the_valence_top_of_the_other_spin_eV": 1.74}, "structure": {"cell": {"a": 5.598, "b": 5.74, "c": 7.943, "alpha": 89.97, "beta": 90.34, "gamma": 90.42}, "sites": [["Li", "1a", 0, 0, 0], ["Li", "1a", 0.496, 0.5021, 0.5064], ["La", "1a", 0.009, 0.5498, 0.2518], ["La", "1a", 0.4884, 0.0486, 0.2535], ["La", "1a", 0.9881, 0.454, 0.7542], ["Am", "1a", 0.5067, 0.9504, 0.7517], ["Sb", "1a", -0.0006, 0.001, 0.5053], ["Sb", "1a", 0.498, 0.5005, 1.0012], ["O", "1a", 0.098, 0.0294, 0.745], ["O", "1a", 0.1866, 0.2883, 0.4551], ["O", "1a", 0.2094, 0.3098, 0.0469], ["O", "1a", 0.2865, 0.8099, 0.4621], ["O", "1a", 0.3095, 0.7868, 0.0478], ["O", "1a", 0.4125, 0.5324, 0.7604], ["O", "1a", 0.5857, 0.4738, 0.2433], ["O", "1a", 0.6827, 0.2119, 0.952], ["O", "1a", 0.7102, 0.1877, 0.5526], ["O", "1a", 0.7855, 0.6941, 0.9593], ["O", "1a", 0.8073, 0.7167, 0.5532], ["O", "1a", 0.912, 0.9753, 0.2633]], "relaxed_in": "r²SCAN", "starting_structure": "a guess, made by putting other elements into another crystal's structure, with its cell estimated from like compounds, by learned potentials and a fit to DFT's volumes"}, "ground_state": {"method": "r²SCAN", "program": "dft", "energy_above_hull_meV_per_atom": 14, "magnetic_order": "ferromagnetic", "kind_of_order_is_decided_in_this_method": false}, "notes_on_the_results": {"notes": ["Electrons, whose edge lies at the zone-boundary point k = (0.5, −0.5, 0): 11.0 mₑ at 7° from [110], 12.6 at 9° from [1−10] and 120 along c, with a harmonic mean of 16.8. Their density-of-states mass, that of one band with both spins which would hold as many carriers as all their valleys do, is 7.63 mₑ. At the edge's own wavevector, the next band of its spin lies 3.09 eV higher. Among the states within 0.1 eV of the edge, that vertical distance falls to about 2.60 eV. The other spin's edge lies about 2.41 eV higher.", "Holes, whose edge lies at Γ: 66 mₑ at 11° from c, 94 at 21° from the normal to the bc plane and 120 at 24° from b, with a harmonic mean of 88. Their density-of-states mass, that of one band with both spins which would hold as many carriers as all their valleys do, is 16.4 mₑ. At the edge's own wavevector, the next band of its spin lies 0.08 eV lower. Among the states within 0.1 eV of the edge, that vertical distance falls to about 0.04 eV. The other spin's edge lies about 1.74 eV lower.", "The gap of these bands, 0.73 eV, is well under HSE06's, 3.43, so their edges may be other states than the real ones, or have other shapes.", "The remaining notes are on the crystal's structure and ground state.", "The magnetic order is undecided, since the lowest states are too close to rank with confidence."], "on_the_method": {"known_error": "We have no test on magnets or on bands as narrow as its electrons' and holes', whose masses depend strongly on the functional, and whose real carriers often hop as small polarons."}}, "run_times": {"this_property": ["r²SCAN single point with band energies, 4 runs (20 atoms, 160 k-points, spin-polarised): from 76 s (bands at 66 k-points) to 7.3 min (bands at 320 k-points) on 16 vCPUs, summing to 16 min.", "BoltzTraP2, band interpolation and Boltzmann transport (20 atoms, 4 bands, 132 irreducible k-points): 5 s on 4 vCPUs (AMD EPYC).", "Together these used 4.3 vCPU-hours."]}}